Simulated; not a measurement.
{"formula": "Mg3NiAg2In3", "space_group": "P-62m", "property": "relaxed structure and formation energy", "method": {"name": "r²SCAN", "program": "dft", "known_error": "On alloys and other crystals with few anions or none in our tests, it missed measured formation enthalpies by 0.05 eV per atom and volumes by 1.5% on average. Its competing phases and elements may have used any of our builds. Put on one zero, their energies agreed within 0.13 meV per atom in nine of ten, but about one magnetic run in fifty ended in another state."}, "notes": ["A learned potential took the relaxation's first steps, and DFT finished it. No distortion of lower symmetry was looked for, except any that an order of spins or orbitals brings, so the crystal may be unstable against one.", "The hull is built from a list of measured and predicted phases of these elements, in the same method. Most of those were relaxed by a learned potential and then loosely by DFT, which in a few left the potential's cell as it was.", "In our tests the cohesive energies of 22 transition metals missed by 0.4 eV per atom on average, and a compound carries its elements' errors in proportion.", "The states at the Fermi level are averaged over about 0.1 eV.", "The formation energy is relative to hcp Mg, ferromagnetic fcc Ni, fcc Ag and tetragonal In.", "Our list of phases has no other structure of this formula, so none was compared."], "structure": {"cell": {"a": 7.776, "c": 3.273}, "sites": [["Mg", "3f", 0.3801, 0, 0], ["Ni", "1a", 0, 0, 0], ["Ag", "2d", "1/3", "2/3", 0.5], ["In", "3g", 0.7324, 0, 0.5]], "relaxed_in": "r²SCAN", "before_relaxation": {"source": "a calculated one from the Alexandria database", "space_group": "P-62m", "cell": {"a": 7.892, "c": 3.282}, "sites": [["Mg", "3f", 0.3812, 0, 0], ["Ni", "1a", 0, 0, 0], ["Ag", "2d", "1/3", "2/3", 0.5], ["In", "3g", 0.7317, 0, 0.5]]}}, "values": {"formation_energy_eV_per_atom": -0.186, "energy_above_hull_meV_per_atom": 3, "cohesive_energy_eV_per_atom": 2.71, "band_gap_eV": 0.0, "states_at_fermi_level_per_eV_per_atom": 0.35, "unenhanced_sommerfeld_coefficient_mJ_per_K2_per_mol_of_atoms": 0.83, "density_g_per_cm3": 6.7, "volume_Å3_per_atom": 19.04, "magnetic_order": "none", "dimensions_of_bonding": 3, "is_polar": false, "nearest_neighbours_Å": {"Ni–In": 2.65, "Ag–In": 2.88, "Mg–Ag": 2.93}, "neighbours": {"Mg": "4 Ag at 2.93 Å, 1 Ni at 2.96 Å, 6 In (4 at 3.10 and 2 at 3.19 Å) and 2 Mg at 3.27 Å", "Ni": "6 In at 2.65 Å and 3 Mg at 2.96 Å", "Ag": "3 In at 2.88 Å, 6 Mg at 2.93 Å and 2 Ag at 3.27 Å", "In": "2 Ni at 2.65 Å, 2 Ag at 2.88 Å, 6 Mg (4 at 3.10 and 2 at 3.19 Å) and 2 In at 3.27 Å"}, "shortest_distances_of_other_pairs_Å": {"Ni–Ni": 3.27}, "lowest_mixture_of_other_formulas": [{"formula": "MgAg", "space_group": "Pm-3m", "share_of_atoms": 0.444, "formation_energy_eV_per_atom": -0.211, "structure_is_from": "the Materials Project"}, {"formula": "Ni3In7", "space_group": "Im-3m", "share_of_atoms": 0.222, "formation_energy_eV_per_atom": -0.183, "structure_is_from": "the Materials Project"}, {"formula": "MgIn", "space_group": "P4/mmm", "share_of_atoms": 0.222, "formation_energy_eV_per_atom": -0.136, "structure_is_from": "the Materials Project"}, {"formula": "Ni2In3", "space_group": "P-3m1", "share_of_atoms": 0.111, "formation_energy_eV_per_atom": -0.223, "structure_is_from": "the Materials Project"}], "energy_above_that_mixture_meV_per_atom": 3}, "notes_on_the_results": {"notes": ["No lower state came from starting with parallel or opposed spins."]}, "run_times": {"relaxation_and_ground_state": ["The learned potential PET-OMat, first guess at the structure, which DFT may not use (9 atoms): 10 s on 4 vCPUs (AMD EPYC).", "r²SCAN single point, 9 runs (9 atoms): from 10 s (275 k-points, light settings) to 22 s (735 k-points) on 4 vCPUs (AMD EPYC), summing to 2.3 min.", "r²SCAN single point, 3 runs (18 atoms, spin-polarised, light settings): from 16 s (150 k-points) to 31 s (216 k-points) on 16 vCPUs (AMD EPYC), summing to 76 s.", "r²SCAN relaxation (9 atoms, 275 k-points, 5 steps): 23 s on 4 vCPUs (AMD EPYC).", "r²SCAN relaxation (9 atoms, 735 k-points, 5 steps): 16 s on 16 vCPUs (AMD EPYC).", "r²SCAN single point with band energies (9 atoms, 300 k-points, bands at 144 k-points): 13 s on 16 vCPUs (AMD EPYC).", "Together these used 40 vCPU-minutes."]}}